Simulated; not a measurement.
{"formula": "CrRu5", "space_group": "Cm", "property": "plasma frequency and Fermi velocity", "method": {"name": "r²SCAN", "program": "The DFT code and BoltzTraP2 26.3.1", "known_error": "In our tests on 28 metals, its plasma frequencies missed the measured ones by 13% in the median and were mostly too high, most of all in the magnets Fe and FeSn, at 1.7 and 2.6 times the measured."}, "notes": ["BoltzTraP2 interpolated the bands from 5186 irreducible k-points. The sums over the Fermi surface are at 300 K, without spin–orbit coupling, averaged over magnetic domains. The plasma frequency is Drude's, unscreened. All electrons are taken to have one mean free path λ, which isn't calculated. Correlations that make electrons heavier are left out.", "These are the figures of the magnetic order that is given, and can change much with that order.", "The remaining notes are on the crystal's structure and ground state.", "r²SCAN puts the magnetic metals Cr, Fe and Co too low in energy beside many of their compounds, so one that has been made can seem unstable, most of all where that element is among its competing phases.", "r²SCAN can give a metal moments that are too large, or that the real one lacks, and can choose the wrong order."], "caution": "The crystal's structure or ground state is in some doubt; see the notes after the results.", "values": {"plasma_frequency_eV": 4.27, "rms_fermi_velocity_1e5_m_per_s": 3.45, "resistivity_times_mean_free_path_1e-16_ohm_m2": 10.3, "lowest_plasma_frequency_eV": 3.91, "highest_plasma_frequency_eV": 4.58, "resistivity_times_mean_free_path_along_best_axis_1e-16_ohm_m2": 9.16, "resistivity_times_mean_free_path_along_worst_axis_1e-16_ohm_m2": 12.0}, "structure": {"cell": {"a": 9.705, "b": 2.697, "c": 6.32, "beta": 103.68}, "sites": [["Cr", "2a", 0, 0, 0], ["Ru", "2a", 0.0582, 0, 0.6148], ["Ru", "2a", 0.3352, 0, 0.6691], ["Ru", "2a", 0.3892, 0, 0.2797], ["Ru", "2a", 0.6677, 0, 0.3334], ["Ru", "2a", 0.7259, 0, 0.9464]], "relaxed_in": "r²SCAN", "starting_structure": "a calculated one from the Alexandria database"}, "ground_state": {"method": "r²SCAN", "program": "dft", "energy_above_hull_meV_per_atom": 34, "magnetic_order": "antiferromagnetic"}, "notes_on_the_results": {"notes": ["The plasma frequency is 4.58 eV along b, 4.28 at 7° from [10−1] and 3.91 at 21° from the normal to the ab plane, with a root mean square of 4.27. On their own k-mesh, these sums have 0.79 states per eV and atom at the Fermi level.", "The resistivity times λ is 9.16 × 10⁻¹⁶ Ω m² along b, 10.1 at 14° from a and 12.0 at 14° from the normal to the ab plane, with a harmonic mean of 10.3.", "The remaining notes are on the crystal's structure and ground state.", "In its magnetic order, a distortion strains the crystal by up to 0.2% and shifts atoms by up to 0.02 Å, which is averaged out in the structure that is given."]}, "run_times": {"this_property": ["r²SCAN single point with band energies, 22 runs (12 atoms, 600 k-points, spin-polarised): from 56 s (bands at 244 k-points) to 2.1 min (bands at 432 k-points) on 16 vCPUs (AMD EPYC), summing to 35 min.", "BoltzTraP2, band interpolation and Boltzmann transport, 3 runs (12 atoms, 24 bands): from 9 s (244 irreducible k-points) to 19 s (1,838 irreducible k-points) on 4 vCPUs (AMD EPYC), summing to 38 s.", "BoltzTraP2, band interpolation and Boltzmann transport (12 atoms, 24 bands, 5,186 irreducible k-points): 81 s on 32 vCPUs (AMD EPYC).", "Together these used 10 vCPU-hours."]}}